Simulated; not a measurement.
{"formula": "Y5PSe4", "space_group": "I4/mmm", "property": "optical response and colour of a metal", "method": {"name": "r²SCAN", "program": "dft", "known_error": "In our tests on 21 metals, its reflectance near 633 nm missed the measured one by 4 percentage points in the median, but by 19 to 28 in copper, TiN and AuAl₂, and in an earlier test by 38 in VN."}, "notes": ["The spectrum is that of independent particles, without local fields or spin–orbit coupling. The free electrons' damping isn't calculated, but taken as 0.1 eV. The transitions between bands are smeared by 0.1 eV, and their lifetimes, which would smooth peaks and dips, are left out.", "A reflectance is a flat surface's at normal incidence, and the colour is that of its mirror reflection in daylight. They and ε are means over polarisations. The film is free-standing and has that mean ε, and the sunlight is AM1.5G. The sphere is far smaller than the wavelength, and a value for a range is a mean over photon energy. The dip is the lowest clear local minimum from 390 to 750 nm, and its place is only rough.", "The lowest plasmon is taken as the first energy at which ε₁ rises through zero with an ε₂ under 2, or under 5 if that zero is sharp. The strongest peak of energy loss can lie far higher."], "values": {"unscreened_plasma_energy_of_free_electrons_eV": 4.64, "least_unscreened_plasma_energy_over_polarisations_eV": 3.19, "polarisation_of_plasmon_and_onset": "across c", "lowest_plasmon_eV": 2.26, "interband_onset_eV": null, "width_of_clear_window_above_plasmon_eV": 0.0, "reflectance_percent": {"450 nm": 14, "550 nm": 25, "633 nm": 53, "650 nm": 59}, "permittivity_at_633_nm": {"ε1": -2.5, "ε2": 3.5}, "dip_in_reflectance": {"wavelength_nm": 450, "reflectance_percent": 14}, "interband_ε2": {"0.5 eV": 27, "0.75 eV": 10, "1 eV": 4.6, "1.25 eV": 8.8, "1.5 eV": 8.5, "2 eV": 3.2, "3 eV": 2.7, "5 eV": 7.4}, "plasmonic_quality_−ε1/ε2_at_633_nm": 0.71, "colour_CIELAB": {"L*": 60, "a*": 21, "b*": 27, "C*": 35}, "sunlight_absorbed_by_an_opaque_piece_percent": 44, "daylight_through_a_10_nm_film_percent": 72, "width_of_hyperbolic_range_eV": 0.16, "absorption_of_a_small_sphere_in_water_um2_per_um3": {"400 to 700 nm": 33, "700 to 1350 nm": 9.6}, "mean_interband_ε2_from_800_to_2500_nm": 9.9}, "structure": {"cell": {"a": 4.042, "c": 29.036}, "sites": [["Y", "2a", 0, 0, 0], ["Y", "4e", 0, 0, 0.205], ["Y", "4e", 0, 0, 0.4068], ["P", "2b", 0, 0, 0.5], ["Se", "4e", 0, 0, 0.102], ["Se", "4e", 0, 0, 0.3043]], "relaxed_in": "r²SCAN", "starting_structure": "a calculated one from the Alexandria database"}, "ground_state": {"method": "r²SCAN", "program": "dft", "energy_above_hull_meV_per_atom": 26, "magnetic_order": "none"}, "notes_on_the_results": {"notes": ["The free electrons' plasma energy is 4.64 eV (5.2 across c and 3.2 along c). The plasmon is given for light polarised across c, where the crystal conducts best. With the transitions between bands, the lowest plasmon lies at 2.26 eV, where that polarisation's ε₁ rises through zero and ε₂, with the free electrons' part, is 2.0. By axis, the lowest plasmons are: 2.26 eV across c and 0.90 eV along c.", "Up to 8 eV, the mean ε₂ of the transitions between bands has local peaks of 9.4 at 1.4 eV and 8.7 at 6.5 eV. For light polarised across c, the ε₂ of the transitions between bands is already over 1 at 0.3 eV, the lowest energy that is looked at, so no onset is given. It is over 1 at the plasmon, so no clear window, in which it would stay under 1, opens there.", "At 633 nm, depending on the polarisation, it reflects 56% across c and 47% along c, a contrast of 9 points.", "Between 0.5 and 5 eV, a small sphere of it in water absorbs with its most prominent peak at 1.87 eV, where its cross-section for each volume is 84 μm² per μm³ and ε is −3.4 + 1.8i for the polarisation that absorbs most. The sphere's plasmon needs ε₁ near −3.5 and a small ε₂.", "From 0.95 eV to 1.11 eV the crystal is hyperbolic: ε₁ is negative for one polarisation and positive for another, and in both larger in size than ε₂. The loss matters least at 1.00 eV, where ε is −31 + 7.6i across c and 8.5 + 5.0i along c. Its lower end is set by the positive ε₁, and just beyond it ε is 3.2 + 3.3i along c. Its upper end is set by the positive ε₁, and just beyond it ε is 14 + 14i along c."]}, "run_times": {"this_property": ["r²SCAN single point with independent-particle optics (10 atoms, 256 k-points, 128-point k-mesh for the optics, 156 bands, k·p interpolation between the k-points): 83 s on 4 vCPUs (AMD EPYC)."]}}